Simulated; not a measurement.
{"formula": "RbScSnCl6", "space_group": "P312", "property": "Mössbauer parameters", "of": {"nucleus": "119Sn"}, "method": {"name": "r²SCAN+rVV10", "program": "dft", "known_error": "In our tests its isomer shifts missed 27 measured ones by 0.12 mm/s on average, and its splittings were typically a quarter off, and too large for tin(II)."}, "notes": ["The parameters are for atoms at rest. Velocities are for the γ ray of 23.87 keV. The splitting has the sign of eQVzz, for the excited level's tabulated quadrupole moment Q of −132 mb (Stone, IAEA, INDC(NDS)-0833, 2021).", "The isomer shift is against CaSnO₃ or SnO₂, from the density at the nucleus by a straight line that is fitted to the measured shifts of 27 sites. How well it ranks similar crystals hasn't been tested.", "Spin–orbit coupling is left out, which can move the gradients at and beside Sn. In our tests it moved some heavy elements' by next to nothing, and Bi's in Bi₂Se₃ by over half.", "The remaining notes are on the crystal's structure and ground state.", "The gap of a halide in r²SCAN+rVV10 is typically 25 to 35% too narrow, by our tests."], "structure": {"cell": {"a": 7.024, "c": 6.703}, "sites": [["Rb", "1a", 0, 0, 0], ["Sc", "1d", "1/3", "2/3", 0.5], ["Sn", "1f", "2/3", "1/3", 0.5], ["Cl", "6l", 0.0348, 0.3887, 0.2827]], "relaxed_in": "r²SCAN+rVV10", "starting_structure": "a calculated one from the Alexandria database"}, "values": {"sites": {"Sn": {"isomer_shift_mm_per_s": 4.35, "quadrupole_splitting_mm_per_s": -0.18, "Vzz_1e21_V_per_m2": 2.17, "asymmetry": 0, "Vzz_axis": "along c"}}}, "ground_state": {"method": "r²SCAN+rVV10", "program": "dft", "energy_above_hull_meV_per_atom": 44, "magnetic_order": "none"}, "notes_on_the_results": {"notes": ["By Löwdin's projections, Sn's valence shell holds 1.95 s and 1.29 p electrons, of which the p orbital along the axis of Vzz holds 0.41 electrons, and the two across it 0.44 each on average. These counts move charge from anions to cations, so they compare only between sites with like neighbours, and to about 0.03 electron. In our tests an imbalance of under 0.2 electron followed the gradient poorly. In a few test crystals an s electron was worth about +3.6 mm/s of shift, and a p electron −0.4."]}, "run_times": {"this_property": ["r²SCAN+rVV10 single point with electric field gradients (9 atoms, 150 k-points): 29 s on 4 vCPUs (Intel Xeon).", "r²SCAN+rVV10 single point (9 atoms, 150 k-points): 36 s on 4 vCPUs (Intel Xeon).", "Together these used 4.3 vCPU-minutes."]}}